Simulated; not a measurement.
{"formula": "ScHfIr4Si2", "space_group": "Amm2", "property": "Mössbauer parameters", "of": {"nucleus": "193Ir"}, "method": {"name": "r²SCAN", "program": "dft", "known_error": "These runs use's own PAW data, which differ from the ground state's."}, "notes": ["Spin–orbit coupling is left out, which can move the gradients at and beside Hf and Ir. In our tests it moved some heavy elements' by next to nothing, and Bi's in Bi₂Se₃ by over half.", "The line was fitted to shifts from −2.26 to +0.26 mm/s, so one outside that range may be further off."], "structure": {"cell": {"a": 6.907, "b": 3.675, "c": 9.637}, "sites": [["Sc", "2a", 0, 0, 0], ["Hf", "2b", 0.5, 0, 0.1133], ["Ir", "4c", 0.2046, 0, 0.6942], ["Ir", "4c", 0.2975, 0, 0.4177], ["Si", "2a", 0, 0, 0.2828], ["Si", "2b", 0.5, 0, 0.8324]], "relaxed_in": "r²SCAN", "starting_structure": "a calculated one from the Open Quantum Materials Database"}, "values": {"sites": {"Ir1": {"isomer_shift_mm_per_s": 0.35, "quadrupole_splitting_mm_per_s": 2.59, "Vzz_1e21_V_per_m2": 15.3, "asymmetry": 0.78, "Vzz_axis": "along b"}, "Ir2": {"isomer_shift_mm_per_s": 0.27, "quadrupole_splitting_mm_per_s": 2.61, "Vzz_1e21_V_per_m2": 15.4, "asymmetry": 0.78, "Vzz_axis": "along b"}}, "mean_isomer_shift_mm_per_s": 0.31}, "ground_state": {"method": "r²SCAN", "program": "dft", "energy_above_hull_meV_per_atom": 85, "magnetic_order": "none"}, "notes_on_the_results": {"notes": ["The parameters are for atoms at rest. Velocities are for the γ ray of 73 keV. The splitting has the sign of eQVzz, for the ground level's tabulated quadrupole moment Q of +751 mb (Stone, IAEA, INDC(NDS)-0833, 2021). A site's number counts its element's sites in the structure's order.", "By Löwdin's projections in the DFT code, Ir1's d orbitals hold 8.06 electrons, and dxy + dx²−y² − (dxz + dyz)/2 − dz² is −0.12, with z along the axis of Vzz; Ir2's d orbitals hold 8.06 electrons, and dxy + dx²−y² − (dxz + dyz)/2 − dz² is −0.11, with z along the axis of Vzz. These counts move charge from anions to cations, so they compare only between sites with like neighbours, and to about 0.03 electron. A positive imbalance makes Vzz more positive, but uneven p orbitals, which aren't counted, often outweigh it.", "The isomer shift is against Ir metal, from the density at the nucleus by a straight line that is fitted to the measured shifts of 7 sites. So few sites make the known error itself unsure, and five of them are complex ions, which we calculated in salts of our own choice."]}, "run_times": {"this_property": ["r²SCAN single point with electric field gradients (8 atoms, 3,402 k-points): 5.2 min on 4 vCPUs (Intel Xeon).", "r²SCAN single point with electric field gradients on a coarser k-mesh as a check (8 atoms, 1,728 k-points): 98 s on 4 vCPUs (Intel Xeon).", "r²SCAN single point (8 atoms, 750 k-points): 50 s on 4 vCPUs (AMD EPYC).", "Together these used 31 vCPU-minutes."]}}